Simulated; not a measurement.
{"formula": "Nb2SnC", "space_group": "P6_3/mmc", "property": "relaxed structure and ground state", "method": {"name": "BLYP", "program": "dft", "in_general": "The crystal is relaxed with density functional theory in a plane-wave PAW code, using BLYP, a GGA functional, with spin. DFT starts from a learned potential's guess (PET-MAD or PET-OMat) where that lies near the starting structure, and from the starting structure too where the guess goes far. A few collinear magnetic orders are tried wherever a moment survives, and the relaxation keeps the starting symmetry unless such an order lowers it. All this is at 0 K, for perfectly ordered crystals, without zero-point energy, spin–orbit coupling, a Hubbard U or long-range dispersion forces."}, "structure": {"cell": {"a": 3.337, "c": 13.942}, "sites": [["Nb", "4f", "1/3", "2/3", 0.5812], ["Sn", "2c", "1/3", "2/3", 0.25], ["C", "2a", 0, 0, 0]], "relaxed_in": "BLYP", "starting_structure": "a calculated one from the Materials Project", "before_relaxation": {"space_group": "P6_3/mmc", "cell": {"a": 3.283, "c": 13.769}, "sites": [["Nb", "4f", "1/3", "2/3", 0.5833], ["Sn", "2c", "1/3", "2/3", 0.25], ["C", "2a", 0, 0, 0]]}}, "values": {"volume_Å3_per_atom": 16.81, "density_g_per_cm3": 7.82, "formation_energy_eV_per_atom": -0.303, "band_gap_eV": 0.0, "magnetic_order": "none"}, "notes_on_the_results": {"notes": ["Relaxed Nb₂SnC: space group P6_3/mmc, 8 atoms in the primitive cell, 16.81 Å³ per atom, 7.82 g/cm³", "Neighbours: Nb has 3 C at 2.24 Å, 9 Nb (3 at 2.97 and 6 at 3.34 Å) and 3 Sn at 3.04 Å. Sn has 6 Nb at 3.04 Å and 6 Sn at 3.34 Å [anticuboctahedron]. C has 6 Nb at 2.24 Å [CNb₆ octahedron, angles 83 to 97°].", "Formation energy: −0.303 eV per atom, from bcc Nb (space group Im-3m), grey Sn (space group Fd-3m) and graphite (space group P6_3/mmc).", "Magnetism: no moments. No lower state came from starting with parallel spins.", "Band gap (BLYP): none, so it is a metal. The density of states at the Fermi level, averaged over about 0.1 eV, is 0.47 per eV per atom."]}, "run_times": {"this_calculation": ["BLYP single point, 5 runs (8 atoms): from 3 s (363 k-points, light settings) to 10 s (900 k-points) on 4 vCPUs, summing to 27 s.", "BLYP relaxation, 2 runs (8 atoms): 7 s (432 k-points, 6 steps) and 14 s (900 k-points, 5 steps) on 4 vCPUs.", "BLYP single point with band energies (8 atoms, 432 k-points, bands at 150 k-points): 7 s on 4 vCPUs (AMD EPYC).", "Together these used 3.7 vCPU-minutes."]}}